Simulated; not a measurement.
{"material": "amorphous Zn₄₆Ga₃₄Hf₂₀ oxide", "family": "amorphous oxide semiconductors", "design": {"base": "Zn", "second": "Ga", "second_percent": 34, "third": "Hf", "third_percent": 20, "fourth": null, "fourth_percent": 0}, "nominal_atomic_percent": {"Ga": 14.35, "Hf": 8.44, "O": 57.81, "Zn": 19.41}, "method": "One cell of this glass, which learned potentials quenched from the melt and DFT then relaxed. One cell's values scatter about the glass's. Springs kept the hot anions from pairing. So fast a quench leaves more disorder than a real glass has, and the composition may really crystallise or unmix. VASP then calculated the cells in r²SCAN+rVV10 at one k-point, without spin. A cell counts as relaxed if no force is over 0.15 eV/Å. A learned potential proposes how the ions follow a strain or a field, and directions in which it slides are pinned. That can leave one cell's modulus a fifth too high. The moduli are Voigt's averages, an upper bound. Neighbours are counted within 1.32 times the cation's usual distance to its three nearest anions, and their means are over the cations. The mean bond length averages each kind of bond's median. The formation energy is from the elements' crystals and molecules, whose runs had their own cutoff and k-meshes, with no correction. The electrons' responses are plain r²SCAN's. The spectrum is of independent electrons on a finer mesh, with the empty bands raised by HSE06's shift. Tauc's line is fitted where α is 30,000 to 200,000 per cm, and no gap is given where it ends well below the cells' lowest transitions. The index is at 633 nm, from ε∞ in a finite field, with that spectrum's dispersion.", "check_against_measurements": {"summary": "Against measurements on dense films and bulk glasses of oxides and oxynitrides, this method's mean error, and its root-mean-square error in a change, were: density 1% low and 5% (45 cases); Young's modulus 18% low and 21% (29 cases); index 1% high and 3% (34 cases); dielectric constant κ 3% low and 37% (76 cases); Tauc gap 13% low and 23% (31 cases, and 1 with no value). Over amorphous materials of all sorts, they were 1% high and 2% for 50 bond lengths, and 1% high and 13% for 53 coordination numbers. No formation energy or thermal conductivity was compared.", "properties": {"density": {"bar": "met", "least_change_taken_as_resolved": "12%"}, "Young's modulus": {"bar": "missed, with an error in a change of 21% (23% among films), against a bar of 11% and 64% for predicting no change", "least_change_taken_as_resolved": "26%"}, "refractive index": {"bar": "missed, with an error in a change of 4.1% among films, against a bar of 3.5% and 19% for predicting no change", "least_change_taken_as_resolved": "7%"}, "dielectric constant κ": {"bar": "missed, with an error in a change of 37% (45% among films), against a bar of 15% and 90% for predicting no change", "least_change_taken_as_resolved": "57%"}, "mean bond length": {"bar": "missed, with an error in a change of 2.7% among films, against a bar of 2% and 22% for predicting no change", "least_change_taken_as_resolved": "4%"}, "mean coordination number": {"bar": "missed, with an error in a change of 13% (15% among films), against a bar of 10% and 69% for predicting no change", "least_change_taken_as_resolved": "17%"}}}, "atoms_in_the_cell": {"Ga": 14, "Hf": 9, "O": 58, "Zn": 19}, "density_g_per_cm3": 6.252, "youngs_modulus_gpa": 102.662, "mean_coordination": 4.69, "mean_bond_length_angstrom": 1.983, "formation_energy_ev_per_atom": -2.276, "static_dielectric_constant": 12.858, "refractive_index": 1.947, "bulk_modulus_gpa": 105.132, "shear_modulus_gpa": 38.385, "electronic_dielectric_constant": 3.671, "hse06_gap_between_levels_at_gamma_ev": 3.512, "failures": [], "structure_from_the_learned_potential": {"cubic_cell_side_angstrom": 10.844, "positions_angstrom": {"Ga": [[6.37, 10.362, 0.522], [0.911, 2.104, 5.612], [5.873, 4.764, 5.133], [0.891, 9.448, 3.116], [7.078, 3.535, 8.003], [0.477, 7.411, 5.679], [5.276, 7.95, 10.136], [2.366, 7.87, 8.091], [9.788, 0.075, 0.499], [9.554, 2.375, 4.136], [9.795, 2.775, 9.231], [3.019, 4.134, 1.648], [7.066, 6.473, 8.012], [7.614, 2.302, 0.156]], "Hf": [[2.963, 7.502, 0.814], [3.591, 6.825, 4.019], [7.951, 7.093, 4.75], [4.291, 10.084, 3.268], [8.779, 5.624, 10.34], [5.038, 8.246, 6.517], [8.276, 10.103, 3.338], [6.29, 1.041, 5.323], [1.558, 4.942, 9.256]], "O": [[3.452, 9.409, 7.684], [8.012, 0.064, 1.255], [6.516, 4.927, 6.874], [3.177, 1.291, 9.429], [6.58, 8.546, 0.396], [6.907, 5.189, 9.354], [2.349, 10.551, 2.866], [9.733, 6.444, 5.542], [3.478, 6.872, 6.974], [6.285, 10.422, 3.766], [0.635, 8.25, 7.417], [9.041, 3.525, 0.003], [3.726, 8.873, 4.947], [1.301, 8.113, 1.856], [1.807, 6.49, 4.844], [4.038, 8.214, 2.47], [8.232, 1.105, 4.393], [6.874, 2.561, 1.783], [4.946, 0.188, 1.525], [3.248, 3.94, 8.674], [1.617, 3.776, 0.511], [9.202, 10.211, 7.71], [4.047, 4.898, 4.733], [0.356, 1.453, 3.978], [4.566, 6.462, 0.096], [9.242, 6.941, 0.878], [3.757, 8.99, 10.517], [8.851, 9.152, 5.003], [6.047, 10.707, 9.592], [6.422, 2.66, 9.585], [8.853, 1.233, 9.873], [7.378, 5.247, 4.134], [10.189, 3.067, 5.75], [5.494, 7.001, 4.896], [5.685, 7.69, 8.423], [8.71, 7.007, 8.796], [3.023, 5.85, 2.224], [9.545, 3.568, 2.782], [2.426, 3.067, 6.019], [4.472, 3.572, 0.634], [10.676, 5.242, 10.1], [0.729, 2.773, 8.937], [8.923, 3.917, 8.099], [6.021, 10.128, 6.496], [4.178, 0.717, 4.896], [7.207, 7.641, 6.526], [0.714, 9.12, 4.909], [2.09, 6.923, 9.713], [7.273, 5.361, 1.105], [1.361, 0.623, 6.655], [6.994, 1.846, 7.092], [0.967, 5.295, 7.402], [3.142, 2.61, 2.733], [0.285, 1.396, 0.892], [7.688, 8.141, 3.082], [10.419, 9.531, 10.332], [10.127, 9.99, 2.332], [5.769, 2.899, 4.741]], "Zn": [[5.712, 4.945, 0.065], [7.848, 9.507, 6.622], [10.643, 3.493, 1.231], [10.764, 10.106, 6.505], [7.492, 0.54, 8.489], [5.018, 2.095, 1.84], [7.391, 7.226, 1.497], [2.888, 10.415, 6.002], [4.113, 10.46, 9.241], [10.575, 8.169, 0.806], [4.473, 2.804, 9.645], [7.705, 4.16, 2.558], [1.664, 1.838, 10.469], [10.061, 4.782, 6.658], [1.557, 1.415, 2.484], [2.412, 2.264, 7.843], [9.799, 8.601, 8.744], [2.63, 5.144, 6.292], [3.768, 2.766, 4.609]]}}, "structure_relaxed_by_dft": {"cubic_cell_side_angstrom": 10.807, "positions_angstrom": {"Ga": [[6.313, 10.325, 0.488], [0.884, 2.106, 5.623], [5.854, 4.756, 5.098], [0.876, 9.461, 3.118], [7.048, 3.52, 8.023], [0.438, 7.409, 5.648], [5.253, 7.914, 10.101], [2.34, 7.821, 8.053], [9.793, 0.076, 0.434], [9.525, 2.393, 4.112], [9.782, 2.755, 9.211], [3.045, 4.13, 1.651], [7.034, 6.425, 7.97], [7.629, 2.178, 0.255]], "Hf": [[2.941, 7.484, 0.817], [3.559, 6.825, 4.002], [7.875, 7.101, 4.713], [4.268, 10.062, 3.242], [8.749, 5.556, 10.303], [5.018, 8.218, 6.493], [8.241, 10.1, 3.309], [6.256, 1.05, 5.301], [1.573, 4.893, 9.236]], "O": [[3.426, 9.354, 7.626], [7.967, 0.163, 1.182], [6.502, 4.899, 6.837], [3.191, 1.275, 9.38], [6.585, 8.518, 0.373], [6.862, 5.123, 9.319], [2.34, 10.545, 2.835], [9.656, 6.443, 5.521], [3.448, 6.836, 6.901], [6.255, 10.424, 3.721], [0.604, 8.222, 7.397], [8.988, 3.463, 0.028], [3.702, 8.836, 4.908], [1.309, 8.092, 1.897], [1.758, 6.474, 4.802], [4.048, 8.195, 2.449], [8.205, 1.114, 4.384], [6.871, 2.55, 1.872], [4.901, 0.2, 1.492], [3.285, 3.928, 8.689], [1.679, 3.738, 0.486], [9.155, 10.164, 7.695], [4.027, 4.903, 4.687], [0.348, 1.425, 3.985], [4.548, 6.432, 0.128], [9.221, 6.894, 0.863], [3.737, 8.965, 10.48], [8.808, 9.142, 4.965], [6.022, 10.602, 9.502], [6.447, 2.557, 9.612], [8.89, 1.186, 9.797], [7.373, 5.233, 4.11], [10.126, 3.076, 5.749], [5.5, 6.991, 4.855], [5.624, 7.617, 8.383], [8.686, 6.937, 8.761], [2.983, 5.848, 2.219], [9.582, 3.595, 2.762], [2.405, 3.086, 6.01], [4.497, 3.536, 0.665], [10.668, 5.139, 10.174], [0.755, 2.762, 8.89], [8.9, 3.938, 8.118], [5.969, 10.097, 6.443], [4.147, 0.719, 4.88], [7.173, 7.636, 6.514], [0.72, 9.138, 4.916], [2.076, 6.886, 9.691], [7.262, 5.338, 1.086], [1.362, 0.637, 6.673], [6.948, 1.853, 7.069], [0.946, 5.285, 7.402], [3.122, 2.612, 2.746], [0.302, 1.393, 0.874], [7.638, 8.155, 3.041], [10.43, 9.462, 10.281], [10.067, 9.949, 2.284], [5.736, 2.895, 4.699]], "Zn": [[5.688, 4.912, 0.071], [7.804, 9.495, 6.592], [10.646, 3.592, 1.179], [10.729, 10.091, 6.531], [7.473, 0.55, 8.468], [5.024, 2.094, 1.928], [7.372, 7.194, 1.48], [2.839, 10.365, 5.951], [4.088, 10.402, 9.168], [10.534, 8.145, 0.854], [4.508, 2.749, 9.648], [7.719, 4.16, 2.548], [1.69, 1.826, 10.427], [9.989, 4.803, 6.65], [1.534, 1.448, 2.463], [2.445, 2.254, 7.814], [9.755, 8.54, 8.723], [2.574, 5.134, 6.237], [3.739, 2.775, 4.609]]}}, "run_times": ["melt and quench on the learned potential PET-MAD-S 1.6 (with VASP's single points, to correct its pressure), 6 runs (97 to 100 atoms): 1,987 to 3,114 s each on 16 vCPUs (AMD EPYC, Intel Xeon).", "r²SCAN+rVV10 relaxation in VASP, 6 runs (97 to 100 atoms): 851 to 3,587 s each on 16 vCPUs (AMD EPYC, Intel Xeon).", "r²SCAN response to a field in VASP, 4 runs (97 to 100 atoms): 908 to 1,948 s each on 16 vCPUs (AMD EPYC, Intel Xeon).", "r²SCAN+rVV10 force constants in VASP, 4 runs (97 to 100 atoms): 1,369 to 1,708 s each on 16 vCPUs (AMD EPYC, Intel Xeon).", "r²SCAN+rVV10 elastic constants in VASP, 6 runs (97 to 100 atoms): 2,129 to 3,684 s each on 16 vCPUs (AMD EPYC, Intel Xeon).", "HSE06 levels in VASP, 4 runs (97 to 100 atoms): 339 to 567 s each on 16 vCPUs (AMD EPYC).", "r²SCAN optical spectrum in VASP, 4 runs (97 to 100 atoms): 1,439 to 3,209 s each on 16 vCPUs (AMD EPYC, Intel Xeon)."]}